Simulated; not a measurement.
{"formula": "V6MnGa", "space_group": "Pm-3", "property": "surface energy and work function", "of": {"face": "(1 1 1)", "termination": "half a plane of Ga, with 3 V at 0.66 Å beneath it as cut"}, "method": {"name": "r²SCAN on a slab", "program": "dft", "known_error": "In our r²SCAN tests on four faces of Fe and Ni, work functions were 0.25 to 1.0 eV too low, and Fe's mean surface energy matched measurement; other magnets' are untested."}, "notes": ["The surface stress is rough: in our test on one face of a metal, it went from 0.8 to 1.9 N/m with the mesh and the thickness.", "The moments are sizes, for each element's outermost atoms, however deep those lie. Each is within a sphere whose radius is about 0.4 of its atom's shortest bond, so a change in that bond at the face changes the value by that alone.", "The cut leaves half of one plane on each side, and a face that ends in a whole plane can have very different values.", "The cut breaks 38.8 V–V (2.30 to 2.89 Å), 15.5 V–Ga (2.66 Å) and 15.5 V–Mn (2.63 Å) bonds per nm², for the two new faces together.", "The slab is bare and stoichiometric. A learned potential (PET-OMat) chose its cut and starting positions, from which r²SCAN relaxed it. A reconstruction may have been missed, and no other thickness was tried.", "The remaining notes are on the crystal's structure and ground state.", "r²SCAN can give a metal moments that are too large, or that the real one lacks, and can choose the wrong order."], "caution": "Some of these results are doubtful; see the notes after them.", "structure": {"cell": {"a": 4.725}, "sites": [["V", "6f", 0.2433, 0, 0.5], ["Mn", "1a", 0, 0, 0], ["Ga", "1b", 0.5, 0.5, 0.5]], "relaxed_in": "r²SCAN", "starting_structure": "a calculated one from the Open Quantum Materials Database", "slab": {"atoms": 64, "thickness_A": 10.9, "surface_cell": {"a": 6.68, "b": 11.57, "gamma": 90.0}}}, "values": {"surface_energy_J_per_m2": 2.79, "work_function_eV": 3.76, "tensile_surface_stress_averaged_over_directions_N_per_m": 1.6, "outer_atoms_move_out_from_slab_middle_A": {"Ga": -0.01}, "moment_within_spheres_of_topmost_atoms_μB": {"V": 1.81, "Mn": 2.2}, "their_moment_within_spheres_in_the_crystal_μB": {"V": 0.34, "Mn": 2.55}}, "ground_state": {"method": "r²SCAN", "program": "dft", "energy_above_hull_meV_per_atom": 27, "magnetic_order": "ferrimagnetic"}, "notes_on_the_results": {"notes": ["The slab was started in the crystal's magnetic order, and no other was tried, but the spins of some V atoms near a face turned over.", "Another cut of this face gives 2.81 J/m², as the mean of its two sides."]}, "run_times": {"this_property": ["The learned potential PET-OMat, first guess at the structure, which DFT may not use (8 atoms): 7 s on 4 vCPUs (Intel Xeon).", "The learned potential PET-OMat, screening and relaxations of candidate slabs, 3 runs (at most 96 atoms): from 58 s (1 face) to 2.3 min (9 faces) on 16 vCPUs (AMD EPYC), summing to 4.4 min.", "r²SCAN relaxation in a fixed cell (24 atoms, 64 k-points, spin-polarised, cell with vacuum, 6 steps): 8.4 min on 4 vCPUs (Intel Xeon 6975P-C).", "r²SCAN relaxation in a fixed cell, 5 runs (spin-polarised, cell with vacuum): from 97 s (32 atoms, 36 k-points, 6 steps) to 5.7 min (48 atoms, 32 k-points, 6 steps) on 16 vCPUs, summing to 20 min.", "r²SCAN single point, 6 runs (spin-polarised): from 97 s (8 atoms, 2,016 k-points) to 18 min (8 atoms, 1,944 k-points) on 4 vCPUs, summing to 48 min.", "r²SCAN single point (48 atoms, 72 k-points, spin-polarised, cell with vacuum): 12 s on one H100 GPU.", "r²SCAN single point, 5 runs (spin-polarised): from 34 s (16 atoms, 1,200 k-points) to 3.4 min (64 atoms, 60 k-points, cell with vacuum) on 16 vCPUs, summing to 12 min.", "Together these used 14 vCPU-hours and 12 s of an H100.", "These runs were for 6 cuts of its faces together."]}}